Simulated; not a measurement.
{"formula": "C14H14Cl2N2O4", "space_group": "P2_1", "property": "Bader charges", "method": {"name": "r²SCAN+rVV10, with Bader's analysis of the density", "program": "our DFT code", "known_error": "In our tests on over 100 crystals, our DFT code's and VASP's mean charges of an element differed by 0.01 e in the median, and by about 0.3 e at most, in perchlorates, where our DFT code's match a calculation with all the electrons."}, "notes": ["Sites are numbered by element in the order of the structure's list, and are given only where an element's atoms differ by 0.05 e or more.", "A Bader charge is not an oxidation state: in a salt it's usually smaller, and in an alloy it also counts how the atoms share the space.", "Our own script averages the atoms' charges, and gives any maximum of the density on a bond between two like atoms of a non-metal or metalloid to those atoms.", "The remaining notes are on the crystal's structure and ground state.", "In a crystal of molecules, the gap in r²SCAN+rVV10 was typically 35 to 45% narrower than by G₀W₀ in our tests."], "values": {"mean_charges_e": {"C": 0.43, "H": 0.15, "O": -1.22, "N": -1.32, "Cl": -0.26}, "charges_of_unlike_sites_e": {"C1": 1.69, "C2": 0.08, "C3": 0.01, "C4": 0.46, "C5": 1.54, "C6": 0.08, "C7": -0.04, "C8": -0.05, "C9": 0.4, "C10": -0.05, "C11": 1.99, "C12": -0.04, "C13": -0.05, "C14": -0.04, "H1": 0.13, "H2": 0.04, "H3": 0.15, "H4": 0.05, "H5": 0.07, "H6": 0.51, "H7": 0.08, "H8": 0.12, "H9": 0.1, "H10": 0.07, "H11": 0.06, "H12": 0.53, "H13": 0.06, "H14": 0.05, "O1": -1.23, "O2": -1.15, "O3": -1.22, "O4": -1.27}, "mean_basin_volumes_Å3": {"C": 8.6, "H": 5.8, "O": 16.5, "N": 13.0, "Cl": 30.2}}, "structure": {"cell": {"a": 10.995, "b": 4.513, "c": 15.186, "beta": 103.08}, "sites": [["C", "2a", 0.0396, 0.0108, 0.2782], ["C", "2a", 0.1199, 0.854, 0.2245], ["C", "2a", 0.1475, 0.4411, 0.5907], ["C", "2a", 0.1618, 0.4971, 0.6924], ["C", "2a", 0.2373, 0.7545, 0.9479], ["C", "2a", 0.2482, 0.5659, 0.0321], ["C", "2a", 0.2519, 0.2332, 0.5847], ["C", "2a", 0.2765, 0.0978, 0.5083], ["C", "2a", 0.2878, 0.356, 0.742], ["C", "2a", 0.3302, 0.1844, 0.6691], ["C", "2a", 0.3675, 0.1214, 0.8885], ["C", "2a", 0.3785, 0.9079, 0.5185], ["C", "2a", 0.4337, 0, 0.6794], ["C", "2a", 0.4566, 0.8593, 0.6033], ["H", "2a", 0.0758, 0.8801, 0.1529], ["H", "2a", 0.0553, 0.3489, 0.561], ["H", "2a", 0.1272, 0.6195, 0.2419], ["H", "2a", 0.1555, 0.6494, 0.5557], ["H", "2a", 0.1577, 0.7318, 0.7073], ["H", "2a", 0.1927, 0.061, 0.8152], ["H", "2a", 0.2172, 0.1396, 0.4421], ["H", "2a", 0.2583, 0.711, 0.0908], ["H", "2a", 0.3313, 0.4269, 0.0428], ["H", "2a", 0.3548, 0.5309, 0.7689], ["H", "2a", 0.3978, 0.7957, 0.46], ["H", "2a", 0.4192, 0.8713, 1.0041], ["H", "2a", 0.4639, 0.213, 0.3904], ["H", "2a", 0.4959, -0.0317, 0.7453], ["O", "2a", 0.0617, 0.2437, 0.3175], ["O", "2a", 0.0641, 0.3522, 0.7259], ["O", "2a", 0.145, 0.7628, 0.8859], ["O", "2a", 0.4709, 0.2433, 0.9013], ["N", "2a", 0.2738, 0.1722, 0.8174], ["N", "2a", 0.344, 0.917, 0.9518], ["Cl", "2a", 0.1159, 0.3373, 0.0257], ["Cl", "2a", 0.2729, 1.0072, 0.2448]], "relaxed_in": "r²SCAN+rVV10", "starting_structure": "a measured one from the Crystallography Open Database"}, "ground_state": {"method": "r²SCAN+rVV10", "program": "our DFT code", "energy_above_hull_meV_per_atom": 249, "magnetic_order": "none"}, "notes_on_the_results": {"notes": ["The basins leave out 4% of the cell, where the density is under 0.001 electrons per bohr³.", "The remaining notes are on the crystal's structure and ground state.", "Its volume ends 7% smaller than in the measured structure from which it began. The calculation leaves out thermal and zero-point expansion."]}, "run_times": {"this_property": ["Our DFT code, r²SCAN+rVV10 single point with Bader charges (72 atoms, 60 k-points): 55 s on 16 vCPUs (Intel Xeon)."]}}